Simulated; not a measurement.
{"formula": "BaMo2(PO4)3", "space_group": "R-3c", "property": "surface energy and work function", "of": {"face": "(1 0 -1 1)", "terminations": ["O, with 2 O at 0.45 Å beneath it as cut", "Mo, with O at 0.44 Å beneath it as cut"]}, "method": {"name": "r²SCAN on a slab", "program": "dft", "known_error": "In our r²SCAN tests on four faces of Fe and Ni, work functions were 0.25 to 1.0 eV too low, and Fe's mean surface energy matched measurement; other magnets' are untested."}, "notes": ["The slab was started in the crystal's magnetic order, and no other was tried at the face.", "The surface stress is rough: in our test on one face of a metal, it went from 0.8 to 1.9 N/m with the mesh and the thickness.", "The moments are sizes, for each element's outermost atoms, however deep those lie. Each is within a sphere whose radius is about 0.4 of its atom's shortest bond, so a change in that bond at the face changes the value by that alone.", "The slab's two sides differ, so its energy and stress are their means, and any pair of numbers is in the order of the terminations.", "The slab's atoms weren't shaken in DFT, so any distortion that orders the orbitals at the face may have been missed. In our tests with a U on six faces whose ions have a choice of orbitals, shaking lowered two surface energies, by 12 and 23%.", "The slab is bare and stoichiometric. A learned potential (PET-OMat) chose its cut and starting positions, from which r²SCAN relaxed it, with its middle held. A reconstruction may have been missed, and no other thickness was tried.", "The remaining notes are on the crystal's structure and ground state.", "Without a U, r²SCAN can turn an insulating oxide or halide with moments into a metal.", "r²SCAN can give a metal moments that are too large, or that the real one lacks, and can choose the wrong order."], "caution": "Some of these results are doubtful; see the notes after them.", "structure": {"cell": {"a": 8.615, "c": 23.853}, "sites": [["Ba", "6b", 0, 0, 0], ["Mo", "12c", 0, 0, 0.1505], ["P", "18e", 0.286, 0, 0.25], ["O", "36f", 0.0259, 0.1953, 0.9054], ["O", "36f", 0.0485, 0.216, 0.1978]], "relaxed_in": "r²SCAN", "starting_structure": "a measured one from the Crystallography Open Database", "slab": {"atoms": 72, "thickness_A": 14.2, "surface_cell": {"a": 8.6, "b": 9.39, "gamma": 117.2}}}, "values": {"mean_surface_energy_J_per_m2": 1.14, "work_function_eV": [4.85, 4.66], "mean_tensile_surface_stress_averaged_over_directions_N_per_m": -0.4, "outer_atoms_move_out_from_slab_middle_A": [{"O": -0.18}, {"Mo": -0.93}], "moment_within_spheres_of_topmost_atoms_μB": [{"Mo": 0.42}, {"Mo": 1.4}], "their_moment_within_spheres_in_the_crystal_μB": [{"Mo": 1.4}, {"Mo": 1.4}]}, "ground_state": {"method": "r²SCAN", "program": "dft", "energy_above_hull_meV_per_atom": 11, "magnetic_order": "ferromagnetic", "kind_of_order_is_decided_in_this_method": false}, "notes_on_the_results": {"notes": ["Relaxing moves O atoms by up to 1.7 Å, so the values are of a face that has rearranged, and may no longer end as it was cut.", "The cut breaks 5.6 Mo–O (2.03 to 2.06 Å), 2.8 P–O (1.53 to 1.54 Å) and 1.4 Ba–O (2.75 Å) bonds per nm², besides 4.2 Ba–O (3.44 to 3.50 Å) contacts, for the two new faces together.", "In r²SCAN+U (U = 2.7 eV on Mo) the crystal is a metal. Here it's relaxed and cut without the U, which our slabs keep only for closed shells, or for magnets with a clear gap. The slab's d or f electrons may still have settled in other orbitals than the crystal's, which isn't checked directly.", "Another cut of this face gives 1.13 J/m², as the mean of its two sides.", "The remaining notes are on the crystal's structure and ground state.", "Its volume ends 5% larger than in the measured structure from which it began, which is beyond the usual error.", "The magnetic order is undecided, since the lowest states are too close to rank with confidence.", "A distortion to a lower symmetry strains the crystal by up to 0.5% and shifts atoms by up to 0.04 Å, which is averaged out in the structure that is given.", "The ground state's Fermi level lies about 0.2 eV below a gap of about 1.6 eV, with 2 holes between them for every 36 atoms."]}, "run_times": {"this_property": ["The learned potential PET-OMat, first guess at the structure, which DFT may not use (36 atoms): 13 s on 4 vCPUs (AMD EPYC).", "The learned potential PET-OMat, screening and relaxations of candidate slabs, 4 runs: from 2.1 min (at most 96 atoms, 1 face) to 16 min (at most 200 atoms, 11 faces) on 16 vCPUs, summing to 25 min.", "r²SCAN relaxation in a fixed cell, 4 runs (spin-polarised, cell with vacuum): from 4.0 min (108 atoms, 15 k-points, 9 steps) to 12 min (72 atoms, 25 k-points, 12 steps) on 16 vCPUs (AMD EPYC), summing to 35 min.", "r²SCAN single point, 7 runs (spin-polarised): from 3.1 min (36 atoms, 490 k-points) to 7.7 min (72 atoms, 49 k-points, cell with vacuum) on 16 vCPUs (AMD EPYC), summing to 37 min.", "Together these used 26 vCPU-hours.", "These runs were for 4 cuts of its faces together."]}}